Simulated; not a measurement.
{"material": "amorphous Si₀.₉Ta₀.₁O₁.₂₅N₀.₅₃ on 4H-SiC", "family": "amorphous insulators on GaN and silicon carbide", "design": {"channel": "4H-SiC", "host": "Si", "guest": "Ta", "share": 0.1, "nitrogen": 0.3}, "what": "one periodic stack of amorphous Si₀.₉Ta₀.₁O₁.₂₅N₀.₅₃ and 4H-SiC(0001), with two interfaces", "formula": "Ta4C120H24N24O58Si156", "method": "Quenched from the melt with the learned potential PET-MAD, and partly relaxed in r²SCAN with the channel's inner planes held. The barriers use this stack's line-up, HSE06 edges for the channel, and dielectric-dependent PBE0 edges for the vibrating glass. The channel is two mirrored halves, whose backs are capped with hydrogen and face each other across a gap.", "check_against_measurements": {"summary": "Barriers for holes were compared with 18 photoemission values from three groups, mostly of simple oxides on GaN. A change of insulator within one group's values was 0.63 eV off, against 1.03 eV for predicting no change, but among the metal oxides alone it was hardly better than predicting no change. Barriers for electrons failed the same check (1.6 eV off, no better than no change), and oxynitrides, the interface's own dipole and the other properties are unchecked.", "properties": {"barrier for holes": {"bar": "missed, with an error in a change of 0.63 eV, where 0.5 was allowed and predicting no change gives 1.03", "least_change_taken_as_resolved": "0.65 eV"}}, "failed": {"barrier for electrons": "an error in a change of 1.63 eV, against a bar of 0.50 and 1.60 for predicting no change"}}, "known_limit": "Against 12 measured cases on GaN and SiC, ten of this method's conduction edges were within about 0.8 eV, as often high as low. MgO's was about 3 eV too low, and that of an oxide of Al and Ti 1.5 eV too high. So a change in the barrier for electrons between insulators was no better than predicting none.", "caveats": ["By our own rule, a cell is partly crystallised if its cations' strongest Bragg peak is over half a perfect crystal's. Glassy ones have 0.15 to 0.4 of it, and some lie between.", "The hybrid's gaps of these glasses can miss those of real films by about 2 eV either way. Silica's is 9.9 eV against a measured 8.9 (Afanas'ev and Stesmans, 2000), and MgO's barriers on GaN are 2.3 eV for holes and 0.1 for electrons, against a measured 1.2 and 2.8 (Supardan and colleagues, 2019)."], "against_photoemission": "This very pair wasn't compared. In the check's SiO₂ on 4H-SiC, the insulator's conduction edge over the channel's valence edge is 0.13 eV above one group's measured value, and the barrier for holes is 0.88 eV above one group's measured value. Nitrogen moves the valence edge, and this design may miss by another amount.", "quench_ps": 13.8, "partly_crystallised": false, "strongest_bragg_peak_of_the_cations": 0.231, "barriers_ev": {"electrons": 2.887, "holes": 0.499}, "r2scan_gap_at_one_k_point_ev": 0.046, "largest_force_left_ev_angstrom": 0.049, "structure_from_learned_potential": {"lattice_angstrom": [[9.228, 5.328, 0.0], [-9.228, 5.328, 0.0], [0.0, 0.0, 46.893]], "sites_fractional": [["Si", 0.0057, 0.5044, 0.5854], ["Si", 0.172, 0.8345, 0.5835], ["Si", 0.9998, 0.9996, 0.5845], ["Si", 0.1733, 0.3389, 0.588], ["Si", 0.3409, 0.6718, 0.5816], ["Si", 0.3296, 0.1598, 0.5838], ["Si", 0.5065, 0.4989, 0.5833], ["Si", 0.6684, 0.8339, 0.5824], ["Si", 0.5033, 0.0025, 0.5848], ["Si", 0.6685, 0.3332, 0.5767], ["Si", 0.8352, 0.6676, 0.5855], ["Si", 0.8384, 0.1694, 0.5841], ["C", 0.1699, 0.6673, 0.5698], ["C", 0.3371, 0.9997, 0.5704], ["C", 0.1676, 0.17, 0.5722], ["C", 0.3383, 0.5002, 0.5719], ["C", 0.5052, 0.8391, 0.5697], ["C", 0.4989, 0.3288, 0.5704], ["C", 0.6703, 0.6671, 0.5706], ["C", 0.8349, 0.0016, 0.5708], ["C", 0.6699, 0.1669, 0.5708], ["C", 0.8359, 0.5008, 0.5715], ["C", 0.0027, 0.833, 0.5717], ["C", 0.006, 0.3365, 0.5726], ["Si", 0.167, 0.6666, 0.5302], ["Si", 0.3337, 0.9993, 0.5303], ["Si", 0.1663, 0.1676, 0.5312], ["Si", 0.3334, 0.4994, 0.5309], ["Si", 0.5005, 0.8346, 0.53], ["Si", 0.499, 0.3323, 0.5296], ["Si", 0.6674, 0.667, 0.5304], ["Si", 0.8339, 0.0004, 0.5305], ["Si", 0.6669, 0.1659, 0.5297], ["Si", 0.8347, 0.501, 0.5301], ["Si", 0.0003, 0.8333, 0.531], ["Si", 0.0022, 0.3341, 0.5314], ["C", 0.1667, 0.5, 0.5174], ["C", 0.3333, 0.8333, 0.5174], ["C", 0.1667, 1.0, 0.5174], ["C", 0.3333, 0.3333, 0.5174], ["C", 0.5, 0.6667, 0.5174], ["C", 0.5, 0.1667, 0.5174], ["C", 0.6667, 0.5, 0.5174], ["C", 0.8333, 0.8333, 0.5174], ["C", 0.6667, 1.0, 0.5174], ["C", 0.8333, 0.3333, 0.5174], ["C", 0.0, 0.6667, 0.5174], ["C", 0.0, 0.1667, 0.5174], ["Si", 0.1667, 0.5, 0.477], ["Si", 0.3333, 0.8333, 0.477], ["Si", 0.1667, 1.0, 0.477], ["Si", 0.3333, 0.3333, 0.477], ["Si", 0.5, 0.6667, 0.477], ["Si", 0.5, 0.1667, 0.477], ["Si", 0.6667, 0.5, 0.477], ["Si", 0.8333, 0.8333, 0.477], ["Si", 0.6667, 1.0, 0.477], ["Si", 0.8333, 0.3333, 0.477], ["Si", 0.0, 0.6667, 0.477], ["Si", 0.0, 0.1667, 0.477], ["C", 0.1667, 0.6667, 0.4636], ["C", 0.3333, 0.0, 0.4636], ["C", 0.1667, 0.1667, 0.4636], ["C", 0.3333, 0.5, 0.4636], ["C", 0.5, 0.8333, 0.4636], ["C", 0.5, 0.3333, 0.4636], ["C", 0.6667, 0.6667, 0.4636], ["C", 0.8333, 0.0, 0.4636], ["C", 0.6667, 0.1667, 0.4636], ["C", 0.8333, 0.5, 0.4636], ["C", 0.0, 0.8333, 0.4636], ["C", 0.0, 0.3333, 0.4636], ["Si", 0.1667, 0.6667, 0.4233], ["Si", 0.3333, 0.0, 0.4233], ["Si", 0.1667, 0.1667, 0.4233], ["Si", 0.3333, 0.5, 0.4233], ["Si", 0.5, 0.8333, 0.4233], ["Si", 0.5, 0.3333, 0.4233], ["Si", 0.6667, 0.6667, 0.4233], ["Si", 0.8333, 0.0, 0.4233], ["Si", 0.6667, 0.1667, 0.4233], ["Si", 0.8333, 0.5, 0.4233], ["Si", 0.0, 0.8333, 0.4233], ["Si", 0.0, 0.3333, 0.4233], ["C", 1.0, 0.5, 0.41], ["C", 0.1667, 0.8333, 0.41], ["C", 0.0, 0.0, 0.41], ["C", 0.1667, 0.3333, 0.41], ["C", 0.3333, 0.6667, 0.41], ["C", 0.3333, 0.1667, 0.41], ["C", 0.5, 0.5, 0.41], ["C", 0.6667, 0.8333, 0.41], ["C", 0.5, 1.0, 0.41], ["C", 0.6667, 0.3333, 0.41], ["C", 0.8333, 0.6667, 0.41], ["C", 0.8333, 0.1667, 0.41], ["Si", 1.0, 0.5, 0.3696], ["Si", 0.1667, 0.8333, 0.3696], ["Si", 0.0, 0.0, 0.3696], ["Si", 0.1667, 0.3333, 0.3696], ["Si", 0.3333, 0.6667, 0.3696], ["Si", 0.3333, 0.1667, 0.3696], ["Si", 0.5, 0.5, 0.3696], ["Si", 0.6667, 0.8333, 0.3696], ["Si", 0.5, 1.0, 0.3696], ["Si", 0.6667, 0.3333, 0.3696], ["Si", 0.8333, 0.6667, 0.3696], ["Si", 0.8333, 0.1667, 0.3696], ["C", 0.1667, 0.6667, 0.3562], ["C", 0.3333, 0.0, 0.3562], ["C", 0.1667, 0.1667, 0.3562], ["C", 0.3333, 0.5, 0.3562], ["C", 0.5, 0.8333, 0.3562], ["C", 0.5, 0.3333, 0.3562], ["C", 0.6667, 0.6667, 0.3562], ["C", 0.8333, 0.0, 0.3562], ["C", 0.6667, 0.1667, 0.3562], ["C", 0.8333, 0.5, 0.3562], ["C", 0.0, 0.8333, 0.3562], ["C", 0.0, 0.3333, 0.3562], ["H", 0.1667, 0.6667, 0.3334], ["H", 0.3333, 0.0, 0.3334], ["H", 0.1667, 0.1667, 0.3334], ["H", 0.3333, 0.5, 0.3334], ["H", 0.5, 0.8333, 0.3334], ["H", 0.5, 0.3333, 0.3334], ["H", 0.6667, 0.6667, 0.3334], ["H", 0.8333, 0.0, 0.3334], ["H", 0.6667, 0.1667, 0.3334], ["H", 0.8333, 0.5, 0.3334], ["H", 0.0, 0.8333, 0.3334], ["H", 0.0, 0.3333, 0.3334], ["Si", 0.0065, 0.5112, 0.999], ["Si", 0.1681, 0.8472, 0.9971], ["Si", 0.9986, 0.0044, 0.9989], ["Si", 0.1622, 0.337, 0.001], ["Si", 0.3341, 0.6719, 0.9969], ["Si", 0.3308, 0.1761, 0.0009], ["Si", 0.5007, 0.5081, 0.0026], ["Si", 0.6701, 0.8421, 0.9996], ["Si", 0.4968, 0.0025, 0.0075], ["Si", 0.6596, 0.3359, 0.9995], ["Si", 0.8381, 0.6676, 0.9989], ["Si", 0.829, 0.1812, 0.9964], ["C", 0.1713, 0.6787, 0.0117], ["C", 0.3338, 0.0087, 0.0133], ["C", 0.1635, 0.1697, 0.0136], ["C", 0.3311, 0.5048, 0.0132], ["C", 0.5006, 0.8365, 0.0133], ["C", 0.499, 0.3392, 0.0147], ["C", 0.6715, 0.6749, 0.0127], ["C", 0.8331, 0.0117, 0.011], ["C", 0.664, 0.1711, 0.0127], ["C", 0.8322, 0.4995, 0.0127], ["C", 0.9988, 0.8376, 0.0129], ["C", 0.9967, 0.3395, 0.0133], ["Si", 0.1673, 0.6687, 0.0526], ["Si", 0.3324, 0.0009, 0.0544], ["Si", 0.1659, 0.167, 0.0538], ["Si", 0.3322, 0.5007, 0.0536], ["Si", 0.4997, 0.8328, 0.0542], ["Si", 0.5001, 0.3345, 0.0543], ["Si", 0.6686, 0.6686, 0.0535], ["Si", 0.8339, 0.0028, 0.0527], ["Si", 0.6677, 0.1682, 0.0542], ["Si", 0.8333, 0.5, 0.0533], ["Si", 0.9995, 0.8334, 0.0531], ["Si", 0.999, 0.3342, 0.0534], ["C", 0.1667, 0.5, 0.067], ["C", 0.3333, 0.8333, 0.067], ["C", 0.1667, 1.0, 0.067], ["C", 0.3333, 0.3333, 0.067], ["C", 0.5, 0.6667, 0.067], ["C", 0.5, 0.1667, 0.067], ["C", 0.6667, 0.5, 0.067], ["C", 0.8333, 0.8333, 0.067], ["C", 0.6667, 1.0, 0.067], ["C", 0.8333, 0.3333, 0.067], ["C", 0.0, 0.6667, 0.067], ["C", 0.0, 0.1667, 0.067], ["Si", 0.1667, 0.5, 0.1074], ["Si", 0.3333, 0.8333, 0.1074], ["Si", 0.1667, 1.0, 0.1074], ["Si", 0.3333, 0.3333, 0.1074], ["Si", 0.5, 0.6667, 0.1074], ["Si", 0.5, 0.1667, 0.1074], ["Si", 0.6667, 0.5, 0.1074], ["Si", 0.8333, 0.8333, 0.1074], ["Si", 0.6667, 1.0, 0.1074], ["Si", 0.8333, 0.3333, 0.1074], ["Si", 0.0, 0.6667, 0.1074], ["Si", 0.0, 0.1667, 0.1074], ["C", 0.1667, 0.6667, 0.1208], ["C", 0.3333, 0.0, 0.1208], ["C", 0.1667, 0.1667, 0.1208], ["C", 0.3333, 0.5, 0.1208], ["C", 0.5, 0.8333, 0.1208], ["C", 0.5, 0.3333, 0.1208], ["C", 0.6667, 0.6667, 0.1208], ["C", 0.8333, 0.0, 0.1208], ["C", 0.6667, 0.1667, 0.1208], ["C", 0.8333, 0.5, 0.1208], ["C", 0.0, 0.8333, 0.1208], ["C", 0.0, 0.3333, 0.1208], ["Si", 0.1667, 0.6667, 0.1611], ["Si", 0.3333, 0.0, 0.1611], ["Si", 0.1667, 0.1667, 0.1611], ["Si", 0.3333, 0.5, 0.1611], ["Si", 0.5, 0.8333, 0.1611], ["Si", 0.5, 0.3333, 0.1611], ["Si", 0.6667, 0.6667, 0.1611], ["Si", 0.8333, 0.0, 0.1611], ["Si", 0.6667, 0.1667, 0.1611], ["Si", 0.8333, 0.5, 0.1611], ["Si", 0.0, 0.8333, 0.1611], ["Si", 0.0, 0.3333, 0.1611], ["C", 1.0, 0.5, 0.1744], ["C", 0.1667, 0.8333, 0.1744], ["C", 0.0, 0.0, 0.1744], ["C", 0.1667, 0.3333, 0.1744], ["C", 0.3333, 0.6667, 0.1744], ["C", 0.3333, 0.1667, 0.1744], ["C", 0.5, 0.5, 0.1744], ["C", 0.6667, 0.8333, 0.1744], ["C", 0.5, 1.0, 0.1744], ["C", 0.6667, 0.3333, 0.1744], ["C", 0.8333, 0.6667, 0.1744], ["C", 0.8333, 0.1667, 0.1744], ["Si", 1.0, 0.5, 0.2148], ["Si", 0.1667, 0.8333, 0.2148], ["Si", 0.0, 0.0, 0.2148], ["Si", 0.1667, 0.3333, 0.2148], ["Si", 0.3333, 0.6667, 0.2148], ["Si", 0.3333, 0.1667, 0.2148], ["Si", 0.5, 0.5, 0.2148], ["Si", 0.6667, 0.8333, 0.2148], ["Si", 0.5, 1.0, 0.2148], ["Si", 0.6667, 0.3333, 0.2148], ["Si", 0.8333, 0.6667, 0.2148], ["Si", 0.8333, 0.1667, 0.2148], ["C", 0.1667, 0.6667, 0.2282], ["C", 0.3333, 0.0, 0.2282], ["C", 0.1667, 0.1667, 0.2282], ["C", 0.3333, 0.5, 0.2282], ["C", 0.5, 0.8333, 0.2282], ["C", 0.5, 0.3333, 0.2282], ["C", 0.6667, 0.6667, 0.2282], ["C", 0.8333, 0.0, 0.2282], ["C", 0.6667, 0.1667, 0.2282], ["C", 0.8333, 0.5, 0.2282], ["C", 0.0, 0.8333, 0.2282], ["C", 0.0, 0.3333, 0.2282], ["H", 0.1667, 0.6667, 0.251], ["H", 0.3333, 0.0, 0.251], ["H", 0.1667, 0.1667, 0.251], ["H", 0.3333, 0.5, 0.251], ["H", 0.5, 0.8333, 0.251], ["H", 0.5, 0.3333, 0.251], ["H", 0.6667, 0.6667, 0.251], ["H", 0.8333, 0.0, 0.251], ["H", 0.6667, 0.1667, 0.251], ["H", 0.8333, 0.5, 0.251], ["H", 0.0, 0.8333, 0.251], ["H", 0.0, 0.3333, 0.251], ["O", 0.2358, 0.5116, 0.8321], ["N", 0.031, 0.54, 0.6207], ["Si", 0.9332, 0.3669, 0.737], ["O", 0.6621, 0.9711, 0.8224], ["N", 0.8276, 0.818, 0.6636], ["Si", 0.4251, 0.16, 0.7923], ["Si", 0.5635, 0.5061, 0.7907], ["O", 0.7627, 0.2342, 0.8125], ["N", 0.9884, 0.8928, 0.8076], ["O", 0.5411, 0.0128, 0.7211], ["Si", 0.9425, 0.596, 0.9419], ["N", 0.6875, 0.1072, 0.6693], ["O", 0.0632, 0.2786, 0.8674], ["O", 0.5908, 0.5614, 0.8731], ["Si", 0.8511, 0.1871, 0.6525], ["Si", 0.2412, 0.1515, 0.8754], ["Si", 0.9888, 0.88, 0.8445], ["Si", 0.2964, 0.1265, 0.6523], ["O", 0.8442, 0.0647, 0.8978], ["O", 0.1856, 0.3545, 0.6239], ["N", 0.3482, 0.6937, 0.618], ["O", 0.6609, 0.8378, 0.9644], ["N", 0.1336, 0.0585, 0.8465], ["O", 0.3368, 0.2072, 0.9663], ["O", 0.1709, 0.639, 0.6638], ["N", 0.3376, 0.6556, 0.7789], ["Si", 0.5146, 0.7325, 0.9465], ["N", 0.7056, 0.0422, 0.769], ["Si", 0.5145, 0.4148, 0.8526], ["N", 0.4691, 0.4888, 0.7627], ["O", 0.9359, 0.4416, 0.7675], ["N", 0.9699, 0.1383, 0.8039], ["Ta", 0.5047, 0.7452, 0.6453], ["O", 0.9504, 0.6936, 0.7694], ["Si", 0.9613, 0.572, 0.7878], ["O", 0.9873, 0.9937, 0.6183], ["O", 0.8305, 0.4485, 0.9239], ["O", 0.5212, 0.0203, 0.6197], ["O", 0.6506, 0.8224, 0.6172], ["O", 0.0374, 0.5136, 0.8628], ["O", 0.1598, 0.3763, 0.6833], ["Si", 0.873, 0.7848, 0.7822], ["O", 0.1365, 0.3325, 0.9664], ["Si", 0.7076, 0.3429, 0.8222], ["Si", 0.4818, 0.3469, 0.954], ["Si", 0.7968, 0.0995, 0.8026], ["N", 0.8557, 0.5131, 0.8188], ["O", 0.4537, 0.0597, 0.8143], ["N", 0.3517, 0.3342, 0.8688], ["O", 0.1119, 0.6443, 0.8099], ["Si", 0.5055, 0.4574, 0.6517], ["N", 0.76, 0.2451, 0.7277], ["O", 0.5086, 0.501, 0.9676], ["Ta", 0.7593, 0.8583, 0.8952], ["Si", 0.7239, 0.2883, 0.9379], ["O", 0.6611, 0.5175, 0.6646], ["O", 0.5483, 0.0355, 0.8639], ["O", 0.7729, 0.9947, 0.7154], ["Si", 0.287, 0.6528, 0.811], ["O", 0.0283, 0.7319, 0.9209], ["O", 0.8272, 0.652, 0.6195], ["O", 0.3206, 0.5578, 0.7243], ["O", 0.0546, 0.3125, 0.7367], ["Si", 0.1941, 0.6875, 0.6305], ["Ta", 0.4302, 0.5042, 0.8977], ["Si", 0.1519, 0.4526, 0.8623], ["Si", 0.512, 0.9634, 0.832], ["O", 0.6253, 0.1998, 0.9099], ["N", 0.1788, 0.8971, 0.9629], ["N", 0.0241, 0.5169, 0.9619], ["O", 0.0341, 0.4951, 0.7129], ["O", 0.1329, 0.0222, 0.6628], ["N", 0.5506, 0.7135, 0.9125], ["O", 0.0339, 0.7574, 0.8535], ["Si", 0.257, 0.3889, 0.6569], ["O", 0.9966, 0.0056, 0.9643], ["O", 0.5828, 0.3362, 0.7969], ["N", 0.126, 0.1098, 0.9048], ["N", 0.6209, 0.3153, 0.9628], ["O", 0.523, 0.4791, 0.617], ["O", 0.9203, 0.3515, 0.6632], ["Si", 0.7005, 0.0913, 0.7057], ["O", 0.8673, 0.8384, 0.9225], ["O", 0.379, 0.7975, 0.8311], ["O", 0.856, 0.6495, 0.9645], ["N", 0.6055, 0.3145, 0.8534], ["Si", 0.7198, 0.9138, 0.7471], ["N", 0.3602, 0.6777, 0.9615], ["Si", 0.996, 0.5211, 0.6583], ["O", 0.412, 0.0844, 0.6648], ["Si", 0.9648, 0.9754, 0.6534], ["O", 0.9456, 0.115, 0.6616], ["N", 0.4209, 0.5554, 0.6598], ["O", 0.3197, 0.1386, 0.6177], ["Si", 0.0915, 0.0841, 0.8107], ["O", 0.8289, 0.1754, 0.6183], ["O", 0.3665, 0.1079, 0.8839], ["Si", 0.5385, 0.1672, 0.879], ["Si", 0.1605, 0.4447, 0.7148], ["O", 0.9207, 0.61, 0.6683], ["O", 0.2698, 0.5271, 0.888], ["O", 0.0303, 0.3202, 0.9181], ["Si", 0.0038, 0.6069, 0.8408], ["O", 0.268, 0.1494, 0.7948], ["N", 0.8277, 0.2288, 0.9596], ["O", 0.1928, 0.8316, 0.6186], ["O", 0.5688, 0.7658, 0.7427], ["Si", 0.614, 0.113, 0.75], ["Si", 0.0112, 0.354, 0.9507], ["Si", 0.4238, 0.6151, 0.7541], ["O", 0.8426, 0.8765, 0.7583], ["Si", 0.5187, 0.0286, 0.6548], ["O", 0.7195, 0.6524, 0.7935], ["Si", 0.0164, 0.1878, 0.8979], ["Si", 0.8149, 0.6631, 0.655], ["N", 0.3547, 0.3008, 0.6611], ["Ta", 0.0713, 0.9298, 0.9352], ["O", 0.4584, 0.3751, 0.9216], ["O", 0.4988, 0.4784, 0.8227], ["O", 0.4818, 0.134, 0.7617], ["O", 0.4539, 0.8611, 0.666], ["N", 0.8359, 0.8404, 0.8619]]}, "structure_after_r2scan": {"lattice_angstrom": [[9.228, 5.328, 0.0], [-9.228, 5.328, 0.0], [0.0, 0.0, 46.893]], "sites_fractional": [["Si", 0.0013, 0.5011, 0.5849], ["Si", 0.1692, 0.8332, 0.5841], ["Si", 0.9996, 0.9986, 0.5852], ["Si", 0.1709, 0.337, 0.5878], ["Si", 0.3368, 0.6697, 0.5818], ["Si", 0.3309, 0.1613, 0.5842], ["Si", 0.5042, 0.4974, 0.5834], ["Si", 0.6655, 0.8305, 0.5836], ["Si", 0.5029, 0.0016, 0.5852], ["Si", 0.6672, 0.3327, 0.58], ["Si", 0.8333, 0.6653, 0.5858], ["Si", 0.8354, 0.1663, 0.5847], ["C", 0.1671, 0.6662, 0.5699], ["C", 0.3357, 0.9987, 0.571], ["C", 0.1669, 0.1686, 0.5724], ["C", 0.3361, 0.4995, 0.5718], ["C", 0.5034, 0.8369, 0.5702], ["C", 0.4973, 0.3286, 0.5703], ["C", 0.6688, 0.6658, 0.5708], ["C", 0.8331, 0.9988, 0.5715], ["C", 0.6686, 0.1651, 0.571], ["C", 0.8351, 0.501, 0.571], ["C", 0.0011, 0.8323, 0.5719], ["C", 0.003, 0.3336, 0.5726], ["Si", 0.1663, 0.6665, 0.5303], ["Si", 0.3337, 0.9992, 0.5308], ["Si", 0.1664, 0.1675, 0.5315], ["Si", 0.3332, 0.4991, 0.531], ["Si", 0.5007, 0.8346, 0.5304], ["Si", 0.4995, 0.3321, 0.5301], ["Si", 0.6674, 0.6668, 0.5307], ["Si", 0.8333, 0.9997, 0.531], ["Si", 0.6667, 0.1663, 0.5304], ["Si", 0.8336, 0.5001, 0.5306], ["Si", 0.9999, 0.8329, 0.5313], ["Si", 0.0012, 0.3333, 0.5315], ["C", 0.1667, 0.5, 0.5174], ["C", 0.3333, 0.8333, 0.5174], ["C", 0.1667, 1.0, 0.5174], ["C", 0.3333, 0.3333, 0.5174], ["C", 0.5, 0.6667, 0.5174], ["C", 0.5, 0.1667, 0.5174], ["C", 0.6667, 0.5, 0.5174], ["C", 0.8333, 0.8333, 0.5174], ["C", 0.6667, 1.0, 0.5174], ["C", 0.8333, 0.3333, 0.5174], ["C", 0.0, 0.6667, 0.5174], ["C", 0.0, 0.1667, 0.5174], ["Si", 0.1667, 0.5, 0.477], ["Si", 0.3333, 0.8333, 0.477], ["Si", 0.1667, 1.0, 0.477], ["Si", 0.3333, 0.3333, 0.477], ["Si", 0.5, 0.6667, 0.477], ["Si", 0.5, 0.1667, 0.477], ["Si", 0.6667, 0.5, 0.477], ["Si", 0.8333, 0.8333, 0.477], ["Si", 0.6667, 1.0, 0.477], ["Si", 0.8333, 0.3333, 0.477], ["Si", 0.0, 0.6667, 0.477], ["Si", 0.0, 0.1667, 0.477], ["C", 0.1667, 0.6667, 0.4636], ["C", 0.3333, 0.0, 0.4636], ["C", 0.1667, 0.1667, 0.4636], ["C", 0.3333, 0.5, 0.4636], ["C", 0.5, 0.8333, 0.4636], ["C", 0.5, 0.3333, 0.4636], ["C", 0.6667, 0.6667, 0.4636], ["C", 0.8333, 0.0, 0.4636], ["C", 0.6667, 0.1667, 0.4636], ["C", 0.8333, 0.5, 0.4636], ["C", 0.0, 0.8333, 0.4636], ["C", 0.0, 0.3333, 0.4636], ["Si", 0.1667, 0.6667, 0.4233], ["Si", 0.3333, 0.0, 0.4233], ["Si", 0.1667, 0.1667, 0.4233], ["Si", 0.3333, 0.5, 0.4233], ["Si", 0.5, 0.8333, 0.4233], ["Si", 0.5, 0.3333, 0.4233], ["Si", 0.6667, 0.6667, 0.4233], ["Si", 0.8333, 0.0, 0.4233], ["Si", 0.6667, 0.1667, 0.4233], ["Si", 0.8333, 0.5, 0.4233], ["Si", 0.0, 0.8333, 0.4233], ["Si", 0.0, 0.3333, 0.4233], ["C", 1.0, 0.5, 0.41], ["C", 0.1667, 0.8333, 0.41], ["C", 0.0, 0.0, 0.41], ["C", 0.1667, 0.3333, 0.41], ["C", 0.3333, 0.6667, 0.41], ["C", 0.3333, 0.1667, 0.41], ["C", 0.5, 0.5, 0.41], ["C", 0.6667, 0.8333, 0.41], ["C", 0.5, 1.0, 0.41], ["C", 0.6667, 0.3333, 0.41], ["C", 0.8333, 0.6667, 0.41], ["C", 0.8333, 0.1667, 0.41], ["Si", 1.0, 0.5, 0.3696], ["Si", 0.1667, 0.8333, 0.3696], ["Si", 0.0, 0.0, 0.3696], ["Si", 0.1667, 0.3333, 0.3696], ["Si", 0.3333, 0.6667, 0.3696], ["Si", 0.3333, 0.1667, 0.3696], ["Si", 0.5, 0.5, 0.3696], ["Si", 0.6667, 0.8333, 0.3696], ["Si", 0.5, 1.0, 0.3696], ["Si", 0.6667, 0.3333, 0.3696], ["Si", 0.8333, 0.6667, 0.3696], ["Si", 0.8333, 0.1667, 0.3696], ["C", 0.1667, 0.6667, 0.3562], ["C", 0.3333, 0.0, 0.3562], ["C", 0.1667, 0.1667, 0.3562], ["C", 0.3333, 0.5, 0.3562], ["C", 0.5, 0.8333, 0.3562], ["C", 0.5, 0.3333, 0.3562], ["C", 0.6667, 0.6667, 0.3562], ["C", 0.8333, 0.0, 0.3562], ["C", 0.6667, 0.1667, 0.3562], ["C", 0.8333, 0.5, 0.3562], ["C", 0.0, 0.8333, 0.3562], ["C", 0.0, 0.3333, 0.3562], ["H", 0.1667, 0.6667, 0.3334], ["H", 0.3333, 0.0, 0.3334], ["H", 0.1667, 0.1667, 0.3334], ["H", 0.3333, 0.5, 0.3334], ["H", 0.5, 0.8333, 0.3334], ["H", 0.5, 0.3333, 0.3334], ["H", 0.6667, 0.6667, 0.3334], ["H", 0.8333, 0.0, 0.3334], ["H", 0.6667, 0.1667, 0.3334], ["H", 0.8333, 0.5, 0.3334], ["H", 0.0, 0.8333, 0.3334], ["H", 0.0, 0.3333, 0.3334], ["Si", 0.0048, 0.5036, 0.9989], ["Si", 0.1666, 0.8412, 0.9973], ["Si", 0.9962, 0.9975, 0.999], ["Si", 0.1607, 0.3307, 0.0012], ["Si", 0.3323, 0.6656, 0.9973], ["Si", 0.3285, 0.1699, 0.0014], ["Si", 0.4991, 0.5013, 0.0025], ["Si", 0.6669, 0.8346, 0.9993], ["Si", 0.4961, 0.9982, 0.0072], ["Si", 0.6585, 0.3294, 0.0001], ["Si", 0.8372, 0.6613, 0.9991], ["Si", 0.8274, 0.1733, 0.9972], ["C", 0.1688, 0.6723, 0.0117], ["C", 0.3325, 0.0033, 0.0135], ["C", 0.1611, 0.1638, 0.0139], ["C", 0.33, 0.499, 0.0134], ["C", 0.499, 0.8322, 0.0133], ["C", 0.4978, 0.334, 0.0151], ["C", 0.67, 0.669, 0.0126], ["C", 0.8309, 0.0046, 0.0112], ["C", 0.6633, 0.166, 0.0134], ["C", 0.8313, 0.4941, 0.0129], ["C", 0.997, 0.832, 0.0131], ["C", 0.9958, 0.3338, 0.0137], ["Si", 0.1668, 0.6676, 0.0525], ["Si", 0.3325, 0.0001, 0.0543], ["Si", 0.1653, 0.166, 0.0537], ["Si", 0.3318, 0.4996, 0.0535], ["Si", 0.4995, 0.8325, 0.0541], ["Si", 0.4999, 0.3337, 0.0544], ["Si", 0.6686, 0.6677, 0.0533], ["Si", 0.8333, 0.0013, 0.0526], ["Si", 0.6673, 0.1671, 0.0543], ["Si", 0.8331, 0.499, 0.0532], ["Si", 0.9992, 0.8324, 0.053], ["Si", 0.9988, 0.3332, 0.0535], ["C", 0.1667, 0.5, 0.067], ["C", 0.3333, 0.8333, 0.067], ["C", 0.1667, 1.0, 0.067], ["C", 0.3333, 0.3333, 0.067], ["C", 0.5, 0.6667, 0.067], ["C", 0.5, 0.1667, 0.067], ["C", 0.6667, 0.5, 0.067], ["C", 0.8333, 0.8333, 0.067], ["C", 0.6667, 1.0, 0.067], ["C", 0.8333, 0.3333, 0.067], ["C", 0.0, 0.6667, 0.067], ["C", 0.0, 0.1667, 0.067], ["Si", 0.1667, 0.5, 0.1074], ["Si", 0.3333, 0.8333, 0.1074], ["Si", 0.1667, 1.0, 0.1074], ["Si", 0.3333, 0.3333, 0.1074], ["Si", 0.5, 0.6667, 0.1074], ["Si", 0.5, 0.1667, 0.1074], ["Si", 0.6667, 0.5, 0.1074], ["Si", 0.8333, 0.8333, 0.1074], ["Si", 0.6667, 1.0, 0.1074], ["Si", 0.8333, 0.3333, 0.1074], ["Si", 0.0, 0.6667, 0.1074], ["Si", 0.0, 0.1667, 0.1074], ["C", 0.1667, 0.6667, 0.1208], ["C", 0.3333, 0.0, 0.1208], ["C", 0.1667, 0.1667, 0.1208], ["C", 0.3333, 0.5, 0.1208], ["C", 0.5, 0.8333, 0.1208], ["C", 0.5, 0.3333, 0.1208], ["C", 0.6667, 0.6667, 0.1208], ["C", 0.8333, 0.0, 0.1208], ["C", 0.6667, 0.1667, 0.1208], ["C", 0.8333, 0.5, 0.1208], ["C", 0.0, 0.8333, 0.1208], ["C", 0.0, 0.3333, 0.1208], ["Si", 0.1667, 0.6667, 0.1611], ["Si", 0.3333, 0.0, 0.1611], ["Si", 0.1667, 0.1667, 0.1611], ["Si", 0.3333, 0.5, 0.1611], ["Si", 0.5, 0.8333, 0.1611], ["Si", 0.5, 0.3333, 0.1611], ["Si", 0.6667, 0.6667, 0.1611], ["Si", 0.8333, 0.0, 0.1611], ["Si", 0.6667, 0.1667, 0.1611], ["Si", 0.8333, 0.5, 0.1611], ["Si", 0.0, 0.8333, 0.1611], ["Si", 0.0, 0.3333, 0.1611], ["C", 1.0, 0.5, 0.1744], ["C", 0.1667, 0.8333, 0.1744], ["C", 0.0, 0.0, 0.1744], ["C", 0.1667, 0.3333, 0.1744], ["C", 0.3333, 0.6667, 0.1744], ["C", 0.3333, 0.1667, 0.1744], ["C", 0.5, 0.5, 0.1744], ["C", 0.6667, 0.8333, 0.1744], ["C", 0.5, 1.0, 0.1744], ["C", 0.6667, 0.3333, 0.1744], ["C", 0.8333, 0.6667, 0.1744], ["C", 0.8333, 0.1667, 0.1744], ["Si", 1.0, 0.5, 0.2148], ["Si", 0.1667, 0.8333, 0.2148], ["Si", 0.0, 0.0, 0.2148], ["Si", 0.1667, 0.3333, 0.2148], ["Si", 0.3333, 0.6667, 0.2148], ["Si", 0.3333, 0.1667, 0.2148], ["Si", 0.5, 0.5, 0.2148], ["Si", 0.6667, 0.8333, 0.2148], ["Si", 0.5, 1.0, 0.2148], ["Si", 0.6667, 0.3333, 0.2148], ["Si", 0.8333, 0.6667, 0.2148], ["Si", 0.8333, 0.1667, 0.2148], ["C", 0.1667, 0.6667, 0.2282], ["C", 0.3333, 0.0, 0.2282], ["C", 0.1667, 0.1667, 0.2282], ["C", 0.3333, 0.5, 0.2282], ["C", 0.5, 0.8333, 0.2282], ["C", 0.5, 0.3333, 0.2282], ["C", 0.6667, 0.6667, 0.2282], ["C", 0.8333, 0.0, 0.2282], ["C", 0.6667, 0.1667, 0.2282], ["C", 0.8333, 0.5, 0.2282], ["C", 0.0, 0.8333, 0.2282], ["C", 0.0, 0.3333, 0.2282], ["H", 0.1667, 0.6667, 0.251], ["H", 0.3333, 0.0, 0.251], ["H", 0.1667, 0.1667, 0.251], ["H", 0.3333, 0.5, 0.251], ["H", 0.5, 0.8333, 0.251], ["H", 0.5, 0.3333, 0.251], ["H", 0.6667, 0.6667, 0.251], ["H", 0.8333, 0.0, 0.251], ["H", 0.6667, 0.1667, 0.251], ["H", 0.8333, 0.5, 0.251], ["H", 0.0, 0.8333, 0.251], ["H", 0.0, 0.3333, 0.251], ["O", 0.2286, 0.4721, 0.8336], ["N", 0.0227, 0.5303, 0.6205], ["Si", 0.9243, 0.3279, 0.7385], ["O", 0.6517, 0.9303, 0.8248], ["N", 0.8514, 0.8209, 0.6656], ["Si", 0.415, 0.1161, 0.7936], ["Si", 0.5534, 0.461, 0.7914], ["O", 0.7499, 0.1903, 0.8137], ["N", 0.9763, 0.849, 0.8094], ["O", 0.5347, 0.9709, 0.722], ["Si", 0.9367, 0.5781, 0.9417], ["N", 0.6826, 0.0723, 0.67], ["O", 0.0543, 0.242, 0.8681], ["O", 0.5834, 0.5269, 0.872], ["Si", 0.8477, 0.1725, 0.6532], ["Si", 0.2321, 0.1159, 0.8763], ["Si", 0.9809, 0.839, 0.8462], ["Si", 0.3086, 0.138, 0.6527], ["O", 0.8349, 0.0365, 0.8988], ["O", 0.1808, 0.3522, 0.6237], ["N", 0.3369, 0.6904, 0.6181], ["O", 0.6523, 0.8249, 0.9642], ["N", 0.1251, 0.0176, 0.8479], ["O", 0.334, 0.2015, 0.9672], ["O", 0.1558, 0.6246, 0.664], ["N", 0.3311, 0.6107, 0.7809], ["Si", 0.5066, 0.7143, 0.9463], ["N", 0.696, 0.9965, 0.7704], ["Si", 0.5031, 0.3741, 0.8529], ["N", 0.455, 0.4432, 0.7638], ["O", 0.9269, 0.3929, 0.7703], ["N", 0.9582, 0.0945, 0.8062], ["Ta", 0.4893, 0.7484, 0.6454], ["O", 0.9435, 0.6496, 0.7711], ["Si", 0.9528, 0.5271, 0.7893], ["O", 0.9941, 0.996, 0.6191], ["O", 0.8214, 0.4299, 0.9244], ["O", 0.5195, 0.014, 0.6204], ["O", 0.642, 0.814, 0.6186], ["O", 0.0288, 0.4751, 0.8645], ["O", 0.1505, 0.3694, 0.6826], ["Si", 0.8649, 0.7404, 0.7834], ["O", 0.132, 0.3208, 0.9669], ["Si", 0.6972, 0.3004, 0.8234], ["Si", 0.4809, 0.3353, 0.9544], ["Si", 0.7859, 0.0557, 0.8041], ["N", 0.8469, 0.4703, 0.8204], ["O", 0.4423, 0.0187, 0.8167], ["N", 0.3426, 0.2978, 0.8697], ["O", 0.1038, 0.6029, 0.8115], ["Si", 0.5023, 0.4667, 0.6516], ["N", 0.752, 0.2026, 0.7294], ["O", 0.5087, 0.4909, 0.9676], ["Ta", 0.7509, 0.831, 0.896], ["Si", 0.7165, 0.2691, 0.9386], ["O", 0.6551, 0.5307, 0.6655], ["O", 0.5362, 0.9954, 0.8664], ["O", 0.7646, 0.9525, 0.7164], ["Si", 0.2791, 0.6132, 0.8128], ["O", 0.0241, 0.7146, 0.9211], ["O", 0.8238, 0.6502, 0.6199], ["O", 0.3115, 0.5225, 0.726], ["O", 0.0459, 0.2744, 0.7357], ["Si", 0.1823, 0.6805, 0.6311], ["Ta", 0.4281, 0.478, 0.8968], ["Si", 0.1439, 0.4157, 0.8635], ["Si", 0.5019, 0.9236, 0.8342], ["O", 0.617, 0.1719, 0.9115], ["N", 0.1771, 0.8901, 0.9632], ["N", 0.0191, 0.5013, 0.9617], ["O", 0.0255, 0.4686, 0.7172], ["O", 0.1477, 0.0282, 0.6633], ["N", 0.5417, 0.6846, 0.913], ["O", 0.0231, 0.7149, 0.8554], ["Si", 0.2518, 0.3883, 0.6566], ["O", 0.9893, 0.9911, 0.9644], ["O", 0.5722, 0.2937, 0.7979], ["N", 0.117, 0.0803, 0.906], ["N", 0.6173, 0.3018, 0.9637], ["O", 0.5185, 0.4806, 0.6171], ["O", 0.9032, 0.3354, 0.6641], ["Si", 0.6946, 0.0511, 0.7067], ["O", 0.8506, 0.8111, 0.9252], ["O", 0.3694, 0.7566, 0.8334], ["O", 0.8589, 0.6399, 0.9649], ["N", 0.5947, 0.2747, 0.8545], ["Si", 0.7141, 0.8717, 0.7483], ["N", 0.3554, 0.6667, 0.9621], ["Si", 0.9825, 0.5041, 0.6571], ["O", 0.4339, 0.1082, 0.6651], ["Si", 0.9788, 0.9768, 0.6543], ["O", 0.9516, 0.1122, 0.6626], ["N", 0.411, 0.5589, 0.6593], ["O", 0.328, 0.1434, 0.6182], ["Si", 0.0806, 0.0409, 0.812], ["O", 0.8268, 0.1674, 0.6191], ["O", 0.3565, 0.0726, 0.8863], ["Si", 0.5278, 0.1307, 0.8804], ["Si", 0.1504, 0.4174, 0.7158], ["O", 0.9022, 0.5847, 0.6683], ["O", 0.2595, 0.4904, 0.8896], ["O", 0.0201, 0.2909, 0.9187], ["Si", 0.9943, 0.5663, 0.8421], ["O", 0.2579, 0.1052, 0.7962], ["N", 0.8229, 0.2158, 0.9606], ["O", 0.1817, 0.8249, 0.6194], ["O", 0.5633, 0.7227, 0.7445], ["Si", 0.6066, 0.0687, 0.7513], ["Si", 0.0055, 0.3371, 0.9505], ["Si", 0.4159, 0.5741, 0.7552], ["O", 0.8364, 0.8338, 0.7596], ["Si", 0.5161, 0.0248, 0.6556], ["O", 0.7102, 0.6061, 0.7941], ["Si", 0.0067, 0.1571, 0.8988], ["Si", 0.8164, 0.6617, 0.6554], ["N", 0.3559, 0.3085, 0.6615], ["Ta", 0.0581, 0.9074, 0.9355], ["O", 0.4581, 0.3557, 0.9218], ["O", 0.4845, 0.4342, 0.8229], ["O", 0.4747, 0.0871, 0.7639], ["O", 0.4236, 0.8552, 0.666], ["N", 0.8317, 0.8052, 0.8644]]}, "definitions": "The barrier for holes is the channel's valence edge less the insulator's, and that for electrons is the insulator's conduction edge less the channel's. By our own rule, the glass's valence edge passes over one filled level for every 20 anions, which in oxides usually puts it 0.2 to 0.7 eV under the highest, and with nitrogen can put it further. Its conduction edge passes over up to as many empty levels that are spread over fewer than ten atoms.", "run_times": ["r²SCAN and HSE06 on the channel's crystal (8 atoms): 8 s on 16 vCPUs (Intel Xeon).", "melt, quench and vibrations of the glass with PET-MAD, 6 runs (114 atoms): 1,003 to 2,229 s each on 4 vCPUs (AMD EPYC, Intel Xeon).", "r²SCAN relaxation of the glass in the DFT code, 6 runs (114 atoms): 125 to 352 s each on 16 vCPUs (AMD EPYC).", "levels of the glass in the DFT code, once with HSE06 and twice with dielectric-dependent PBE0, 6 runs (114 atoms): 180 to 346 s each on 16 vCPUs (AMD EPYC, Intel Xeon).", "melt and quench of the insulator on the channel with PET-MAD, 10 runs (290 atoms): 556 to 3,292 s each on 16 vCPUs (AMD EPYC, Intel Xeon).", "r²SCAN relaxation of the stack in the DFT code, 10 runs (386 atoms): 149 to 502 s each on 16 vCPUs (AMD EPYC, Intel Xeon)."]}